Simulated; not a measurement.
{"formula": "Zr4Nb2Au3C3", "space_group": "C2/c", "property": "relaxed structure and formation energy", "method": {"name": "r²SCAN", "program": "our DFT code", "known_error": "On alloys and other crystals with few anions or none in our tests, it missed measured formation enthalpies by 0.05 eV per atom and volumes by 1.5% on average. Its competing phases and elements may have used any of our builds. Put on one zero, their energies agreed within 0.13 meV per atom in nine of ten, but about one magnetic run in fifty ended in another state."}, "notes": ["A learned potential took the relaxation's first steps, and DFT finished it. No distortion of lower symmetry was looked for, except any that an order of spins or orbitals brings, so the crystal may be unstable against one.", "The values with spin–orbit coupling rest on a further run, with no atom moved. All the others leave it out. In our tests on six compounds, our DFT code and VASP differed by 0.01 eV per atom on average in the coupling's effect on the formation energy.", "The hull is built from a list of measured and predicted phases of these elements, in the same method. Most of those were relaxed by a learned potential and then loosely by DFT, which in a few left the potential's cell as it was.", "In our tests the cohesive energies of 22 transition metals missed by 0.4 eV per atom on average, and a compound carries its elements' errors in proportion.", "The states at the Fermi level are averaged over about 0.1 eV.", "A label such as Zr1 counts that element's sites, in the structure's order.", "The formation energy is relative to ω-Zr (lower in r²SCAN than its usual form), bcc Nb, fcc Au and graphite.", "Our list of phases has no other structure of this formula, so none was compared."], "structure": {"cell": {"a": 9.858, "b": 5.694, "c": 14.317, "beta": 103.31}, "sites": [["Zr", "8f", 0.1155, 0.0783, 0.0962], ["Zr", "8f", 0.2154, 0.0862, 0.4038], ["Nb", "8f", 0.06, 0.4138, 0.9224], ["Au", "4e", 0, 0.8793, 0.25], ["Au", "8f", 0.1479, 0.4348, 0.2488], ["C", "4c", 0.25, 0.25, 0], ["C", "8f", 0.0819, 0.2544, 0.5]], "relaxed_in": "r²SCAN", "before_relaxation": {"source": "a calculated one from the Open Quantum Materials Database", "space_group": "C2/c", "cell": {"a": 9.873, "b": 5.698, "c": 14.498, "beta": 103.23}, "sites": [["Zr", "8f", 0.1153, 0.0785, 0.0949], ["Zr", "8f", 0.2156, 0.0863, 0.4052], ["Nb", "8f", 0.0599, 0.4139, 0.9223], ["Au", "4e", 0, 0.883, 0.25], ["Au", "8f", 0.1496, 0.4333, 0.2488], ["C", "4c", 0.25, 0.25, 0], ["C", "8f", 0.0819, 0.2541, 0.5]]}}, "values": {"formation_energy_eV_per_atom": -0.694, "energy_above_hull_meV_per_atom": 62, "cohesive_energy_eV_per_atom": 6.42, "band_gap_eV": 0.0, "states_at_fermi_level_per_eV_per_atom": 0.57, "unenhanced_sommerfeld_coefficient_mJ_per_K2_per_mol_of_atoms": 1.33, "density_g_per_cm3": 10.0, "volume_Å3_per_atom": 16.29, "magnetic_order": "none", "formation_energy_with_spin_orbit_eV_per_atom": -0.707, "band_gap_with_spin_orbit_eV": 0.0, "states_at_fermi_level_with_spin_orbit_per_eV_per_atom": 0.56, "dimensions_of_bonding": 3, "is_polar": false, "nearest_neighbours_Å": {"Nb–C": 2.16, "Zr–C": 2.32, "Au–Au": 2.92}, "neighbours": {"Zr1 and Zr2": "3 C at 2.32 to 2.34 Å, 3 Au at 2.93 to 2.95 Å, 4 Nb at 3.08 to 3.35 Å and 5 Zr at 3.26 to 3.34 Å", "Nb": "3 C (1 at 2.16, 1 at 2.17 and 1 at 2.18 Å), 1 Nb at 2.92 Å, 3 Au (1 at 2.93 and 2 at 2.94 Å) and 8 Zr at 3.08 to 3.35 Å", "Au1 and Au2": "6 Au (2 at 2.92 and 4 at 3.48 Å), 2 Nb at 2.93 to 2.94 Å and 4 Zr at 2.93 to 2.95 Å", "C1": "2 Nb at 2.16 Å and 4 Zr (2 at 2.33 and 2 at 2.34 Å) [CNb₂Zr₄ octahedron, angles 87 to 93°]", "C2": "2 Nb at 2.17 and 2.18 Å and 4 Zr (2 at 2.32 and 2 at 2.33 Å) [CNb₂Zr₄ octahedron, angles 84 to 96°]"}, "lowest_mixture_of_other_formulas": [{"formula": "Zr2AuC", "space_group": "Cmcm", "share_of_atoms": 0.333, "formation_energy_eV_per_atom": -0.834, "structure_is_from": "OQMD"}, {"formula": "Zr7Au10", "space_group": "Cmce", "share_of_atoms": 0.283, "formation_energy_eV_per_atom": -0.652, "structure_is_by_analogy": true}, {"formula": "Zr3Nb6C8", "space_group": "P-31m", "share_of_atoms": 0.283, "formation_energy_eV_per_atom": -0.828, "structure_is_from": "our own calculations"}, {"formula": "Nb2C", "space_group": "Pnma", "share_of_atoms": 0.1, "formation_energy_eV_per_atom": -0.591, "structure_is_from": "the Materials Project"}], "energy_above_that_mixture_meV_per_atom": 62}, "notes_on_the_results": {"notes": ["Through its 3 C, each Zr shares edges with 2 Zr and 1 Nb, and corners with 5 Zr (Zr–C–Zr 89 to 180°) and 4 Nb. Through its 3 C, Nb shares edges with 2 Zr and 1 Nb, and corners with 8 Zr and 1 Nb (Nb–C–Nb 180°). That count leaves out Au.", "No lower state came from starting with parallel spins."]}, "run_times": {"relaxation_and_ground_state": ["The learned potential PET-MAD, first guess at the structure, which DFT may not use (24 atoms): 19 s on 4 vCPUs (AMD EPYC).", "Our DFT code, r²SCAN single point (24 atoms, 24 k-points, spin-polarised): 38 s on 4 vCPUs (Intel Xeon).", "Our DFT code, r²SCAN single point, 4 runs (24 atoms): from 10 s (100 k-points, light settings) to 68 s (243 k-points) on 16 vCPUs (Intel Xeon), summing to 2.4 min.", "Our DFT code, r²SCAN relaxation (24 atoms, 120 k-points, 5 steps): 54 s on 16 vCPUs (Intel Xeon).", "Our DFT code, r²SCAN single point with band energies (24 atoms, 120 k-points, bands at 164 k-points): 74 s on 16 vCPUs (Intel Xeon).", "Our DFT code, r²SCAN single point with density of states (24 atoms, 50 k-points, 400-point k-mesh for the density of states): 26 s on 16 vCPUs (Intel Xeon).", "Our DFT code, r²SCAN+SOC single point with density of states (24 atoms, 50 k-points, 400-point k-mesh for the density of states): 86 s on 16 vCPUs (Intel Xeon).", "Together these used 1.8 vCPU-hours."]}}